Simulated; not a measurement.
{"formula": "Mg5InSn3", "space_group": "P6_3/mcm", "property": "electric field gradients and quadrupole couplings", "method": {"name": "r²SCAN", "program": "dft", "known_error": "In our tests on 74 crystals, 83 quadrupole couplings of various elements lay typically 10% from the measured ones, and within 25% four times in five, though small ones can be far off."}, "notes": ["The gradients are for atoms at rest. Vzz is the tensor's principal value of largest size. A coupling is the size of eQVzz/h, for the isotope's tabulated quadrupole moment Q (Stone, IAEA, INDC(NDS)-0833, 2021). A site's number counts its element's sites in the structure's order.", "Spin–orbit coupling is left out, which can move the gradients at and beside In and Sn. In our tests it moved some heavy elements' by next to nothing, and Bi's in Bi₂Se₃ by over half.", "The remaining notes are on the crystal's structure and ground state.", "r²SCAN puts grey tin, the reference for Sn, about 0.1 eV per atom too far below white tin, the metal (against the real difference in Mehl et al., arXiv:2010.07168). So a metal's formation energy can be about 0.1 eV too high for each Sn atom, as our fit to measured intermetallics also finds, with a wide scatter. That changes its energy above the hull only where elemental Sn is a competing phase."], "caution": "Some of these results are doubtful; see the notes after them.", "values": {"sites": {"Mg1": {"Vzz_1e21_V_per_m2": -0.4, "asymmetry": 0.0, "isotope": "25Mg", "quadrupole_coupling_size_MHz": 1.95, "highest_NQR_line_MHz": 0.584}, "Mg2": {"Vzz_1e21_V_per_m2": -0.3, "asymmetry": 0.1, "isotope": "25Mg", "quadrupole_coupling_size_MHz": 1.45, "highest_NQR_line_MHz": 0.433}, "In": {"Vzz_1e21_V_per_m2": -3.72, "asymmetry": 0.0, "Vzz_axis": "along c (towards a neighbouring In)", "isotope": "115In", "quadrupole_coupling_size_MHz": 69.5, "highest_NQR_line_MHz": 11.6}, "Sn": {"Vzz_1e21_V_per_m2": -8.68, "asymmetry": 0.3}}}, "structure": {"cell": {"a": 8.858, "c": 6.16}, "sites": [["Mg", "4d", "1/3", "2/3", 0], ["Mg", "6g", 0.3015, 0, 0.25], ["In", "2b", 0, 0, 0], ["Sn", "6g", 0.6292, 0, 0.25]], "relaxed_in": "r²SCAN", "starting_structure": "a calculated one from the Alexandria database"}, "ground_state": {"method": "r²SCAN", "program": "dft", "energy_above_hull_meV_per_atom": 132, "magnetic_order": "none"}, "notes_on_the_results": {"notes": ["At In, a coarser mesh of k-points changes the gradient by 20%.", "By Löwdin's projections, In's p orbital along the axis of Vzz holds 0.76 electrons, and the two across it 0.80 each on average. These counts move charge from anions to cations, so they compare only between sites with like neighbours, and to about 0.03 electron. In our tests an imbalance of under 0.2 electron followed the gradient poorly.", "At Mg1, Mg2 and Sn, a coarser mesh of k-points may change the gradient by up to a quarter, or by 0.04 × 10²¹ V/m² where it is small."]}, "run_times": {"this_property": ["r²SCAN single point with electric field gradients, 2 runs (18 atoms): 8 s (288 k-points) and 10 s (539 k-points) on 16 vCPUs (AMD EPYC).", "r²SCAN single point (18 atoms, 288 k-points): 10 s on 16 vCPUs (AMD EPYC).", "Together these used 7.5 vCPU-minutes."]}}